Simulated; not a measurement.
{"formula": "LaMg2Bi2", "space_group": "P-3m1", "property": "electric field gradients and quadrupole couplings", "method": {"name": "r²SCAN+rVV10", "program": "dft", "known_error": "In our tests on 74 crystals, 83 quadrupole couplings of various elements lay typically 10% from the measured ones, and within 25% four times in five, though small ones can be far off."}, "notes": ["The gradients are for atoms at rest. Vzz is the tensor's principal value of largest size. A coupling is the size of eQVzz/h, for the isotope's tabulated quadrupole moment Q (Stone, IAEA, INDC(NDS)-0833, 2021, and for Bi arXiv:2503.19488). The gradients are calculated with harder PAW data than usual, which can change the gradients at elements other than Bi by about a tenth.", "Spin–orbit coupling is left out, which can move the gradients at and beside Bi. In our tests it moved some heavy elements' by next to nothing, and Bi's in Bi₂Se₃ by over half."], "caution": "Some of these results are doubtful; see the notes after them.", "values": {"sites": {"La": {"Vzz_1e21_V_per_m2": -0.34, "asymmetry": 0.0, "isotope": "139La", "quadrupole_coupling_size_MHz": 1.69, "highest_NQR_line_MHz": 0.362}, "Mg": {"Vzz_1e21_V_per_m2": -0.12, "asymmetry": 0.0, "isotope": "25Mg", "quadrupole_coupling_size_MHz": 0.573, "highest_NQR_line_MHz": 0.172}, "Bi": {"Vzz_1e21_V_per_m2": -2.42, "asymmetry": 0.0, "Vzz_axis": "along c (towards a neighbouring Mg)", "isotope": "209Bi", "quadrupole_coupling_size_MHz": 24.7, "highest_NQR_line_MHz": 4.11}}}, "structure": {"cell": {"a": 4.779, "c": 7.701}, "sites": [["La", "1a", 0, 0, 0], ["Mg", "2d", "1/3", "2/3", 0.3634], ["Bi", "2d", "1/3", "2/3", 0.7478]], "relaxed_in": "r²SCAN+rVV10", "starting_structure": "a calculated one from the Alexandria database"}, "ground_state": {"method": "r²SCAN+rVV10", "program": "dft", "energy_above_hull_meV_per_atom": 43, "magnetic_order": "none"}, "notes_on_the_results": {"notes": ["By Löwdin's projections, Bi's p orbital along the axis of Vzz holds 1.51 electrons, and the two across it 1.49 each on average. These counts move charge from anions to cations, so they compare only between sites with like neighbours, and to about 0.03 electron. In our tests an imbalance of under 0.2 electron followed the gradient poorly.", "At La and Mg, a coarser mesh of k-points may change the gradient by up to a quarter, or by 0.04 × 10²¹ V/m² where it is small."]}, "run_times": {"this_property": ["r²SCAN+rVV10 single point with electric field gradients, 2 runs (5 atoms, 800 eV cutoff): 19 s (1,521 k-points) and 36 s (3,179 k-points) on 16 vCPUs (AMD EPYC).", "r²SCAN+rVV10 single point (5 atoms, 756 k-points): 17 s on 4 vCPUs (AMD EPYC).", "Together these used 16 vCPU-minutes."]}}